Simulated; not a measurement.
{"formula": "Ba12Zn5In", "space_group": "Immm", "property": "magnetic ground state among collinear orders", "method": {"name": "r²SCAN", "program": "dft", "known_error": "On metals with no moment on V to Ni or in an f shell in our tests, it told rightly whether a magnet has a net moment or is an antiferromagnet in 4 of 7, gave moments to 7 of 18 that have no magnetic order, and made weak magnets' moments several times too large. Its competing phases and elements may have used any of our builds. Put on one zero, their energies agreed within 0.13 meV per atom in nine of ten, but about one magnetic run in fifty ended in another state."}, "notes": ["The moments are spins alone, and a site's is that within a sphere whose radius is about 0.4 of its atom's shortest bond.", "A label such as Ba1 counts that element's sites, in the structure's order.", "The polarisation is averaged over about 0.1 eV.", "r²SCAN can give a metal moments that are too large, or that the real one lacks, and can choose the wrong order."], "caution": "Some of these results are doubtful; see the notes after them.", "values": {"magnetic_order": "ferromagnetic", "kind_of_order_is_decided_in_this_method": true, "net_moment_μB_per_formula_unit": 1.55, "magnetisation_T": 0.023, "site_moments_μB": {"Ba1": 0.05, "Ba3": 0.04, "Zn1": 0.1, "Zn2": -0.29, "Zn3": 0.06, "In": 0.13}, "spin_polarisation_at_fermi_level_percent": 21, "list_of_orders": [{"order": "parallel spins", "energy_meV_per_magnetic_atom": 0}, {"order": "spins opposed in none of the Zn2–Zn2 pairs at 3.83 Å, none at 8.00 Å and 1/4 at 8.47 Å", "energy_meV_per_magnetic_atom": 12.5}, {"order": "spins opposed in none of the Zn2–Zn2 pairs at 3.83 Å, all at 8.00 Å and half at 8.47 Å", "energy_meV_per_magnetic_atom": 90}, {"order": "spins opposed in none of the Zn2–Zn2 pairs at 3.83 Å, none at 8.00 Å and half at 8.47 Å", "energy_meV_per_magnetic_atom": 97}, {"order": "spins opposed in all of the Zn2–Zn2 pairs at 3.83 Å, none at 8.00 Å and half at 8.47 Å (0.2 μB on Zn)", "energy_meV_per_magnetic_atom": 135}]}, "structure": {"cell": {"a": 11.213, "b": 11.828, "c": 11.996}, "sites": [["Ba", "8l", 0, 0.1778, 0.2453], ["Ba", "8m", 0.3127, 0, 0.3349], ["Ba", "8n", 0.2703, 0.172, 0], ["Zn", "2a", 0, 0, 0], ["Zn", "4g", 0, 0.3381, 0], ["Zn", "4j", 0.5, 0, 0.1042], ["In", "2c", 0.5, 0.5, 0]], "relaxed_in": "r²SCAN", "starting_structure": "a calculated one from the Alexandria database"}, "ground_state": {"method": "r²SCAN", "program": "dft", "energy_above_hull_meV_per_atom": 41}, "notes_on_the_results": {"notes": ["By their coarse meshes of k-points, the list's energies can be several meV off.", "The opposed moments on Zn are too small to count in the order's name, and over 0.5 μB they would make it ferrimagnetic.", "This is the lowest state found from ten collinear starts. The list's distances and energies, per magnetic atom, are from rougher runs with fewer k-points, on the structure relaxed from parallel spins. With the two compared states relaxed and with the full k-points, the best other state lies 8.6 meV per magnetic atom higher. The best other state turns over less often than the simplest orders do, as with two layers up and two down, or unevenly, as with one spin in four. Against parallel spins, the lowest of the simplest lies at +74 meV per magnetic atom with the full k-points. The list leaves out further states, from +138 up. The atoms that count as magnetic here are 2/5 of the Zn."]}}